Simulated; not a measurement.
{"formula": "Cs2AgVS4", "space_group": "Fddd", "property": "the band gap in LAK, TASK, mTASK or HLE17, semilocal stand-ins for a hybrid", "method": {"name": "a meta-GGA made for gaps, starting from the crystal as relaxed in r²SCAN+rVV10", "program": "VASP 6.6.1", "settings": {"functional": "LAK"}, "run_in": "LAK", "in_general": "Each meta-GGA is self-consistent on the ground state's structure and magnetic order, without spin–orbit coupling. In our tests against measured gaps, mean errors for s–p semiconductors and wide-gap insulators were: TASK +0.1 and −0.5 eV, mTASK +0.4 and +0.5, LAK −0.2 and −2.4, HLE17 −0.3 and −1.7, and r²SCAN −0.6 and −2.5. All were low for oxides with empty d shells, and TASK averaged −0.7 in oxides and fluorides. VASP gives the levels, and our own scripts find the band edges. Any check in GPAW calls Libxc through a wrapper of our own for LAK and HLE17, and makes some of its PAW files afresh."}, "structure": {"origin_choice": 2, "cell": {"a": 5.812, "b": 13.916, "c": 23.981}, "sites": [["Cs", "16g", 0.125, 0.125, 0.4448], ["Ag", "8a", 0.125, 0.125, 0.125], ["V", "8b", 0.125, 0.125, 0.625], ["S", "32h", 0.0799, 0.2823, 0.9283]], "relaxed_in": "r²SCAN+rVV10", "starting_structure": "a measured one from the Crystallography Open Database"}, "values": {"band_gap_in_LAK_in_eV": 1.72, "excess_of_the_least_direct_gap_over_the_band_gap_in_LAK_in_eV": 0.17}, "notes_on_the_results": {"notes": ["Band gap in LAK, by VASP, on the structure that r²SCAN+rVV10 gave: 1.72 eV, indirect, from a point near k = (0.52, 0, 0.05) to Γ. The least direct gap is 1.90 eV, at a point near k = (0.5, 0, 0.05). Here k is in the reciprocal axes of the conventional cell.", "Band gap in r²SCAN+rVV10 itself, by our DFT code in the ground state: 1.61 eV, indirect, from a point near k = (0.52, 0, 0.05) to Γ."]}, "run_times": {"this_calculation": ["VASP, LAK ground state and band-edge search (16 atoms, 20 k-points): 31 min on 16 vCPUs (AMD EPYC)."]}}